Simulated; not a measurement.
{"formula": "Co3Sn2S2", "space_group": "R-3m", "property": "relaxed structure and ground state", "method": {"name": "rev-vdW-DF2", "program": "VASP 6.6.1", "in_general": "The crystal is relaxed with density functional theory in VASP, a plane-wave PAW code, using rev-vdW-DF2, a nonlocal van der Waals functional, with spin. DFT starts from a learned potential's guess (PET-MAD or PET-OMat) where that lies near the starting structure, and from the starting structure too where the guess goes far. A few collinear magnetic orders are tried wherever a moment survives, and the relaxation keeps the starting symmetry unless such an order lowers it. All this is at 0 K, for perfectly ordered crystals, without zero-point energy, spin–orbit coupling or a Hubbard U. VASP gives the energies, forces and stresses, and our own optimiser moves the atoms and the cell, with the stress corrected for the finite cutoff.", "caveats": ["This functional's exchange is a GGA's, which makes a magnetic insulator's gap far too narrow, or closes it. In our test rev-vdW-DF2 gave NiCl₂ 1.0 eV, where HSE06 gave 4.2.", "The ground state's runs didn't search the filling of the open d or f shell, so a state of lower energy, perhaps with a gap, may have been missed."]}, "notes": ["This functional's exchange is a GGA's, which makes a magnetic insulator's gap far too narrow, or closes it. In our test rev-vdW-DF2 gave NiCl₂ 1.0 eV, where HSE06 gave 4.2."], "caution": "Some of these results are doubtful; see the notes after them.", "values": {"volume_Å3_per_atom": 15.47, "density_g_per_cm3": 7.33, "formation_energy_eV_per_atom": -0.403, "band_gap_eV": 0.0, "magnetic_order": "ferromagnetic", "net_spin_moment_μB_per_formula_unit": 1.0, "largest_atomic_spin_moment_μB": 0.35}, "structure": {"cell": {"a": 5.353, "c": 13.091}, "sites": [["Co", "9d", 0.5, 0, 0.5], ["Sn", "3a", 0, 0, 0], ["Sn", "3b", 0, 0, 0.5], ["S", "6c", 0, 0, 0.2815]], "relaxed_in": "rev-vdW-DF2", "starting_structure": "a measured one from the Crystallography Open Database", "before_relaxation": {"space_group": "R-3m", "cell": {"a": 5.357, "c": 13.127}, "sites": [["Co", "9d", 0.5, 0, 0.5], ["Sn", "3a", 0, 0, 0], ["Sn", "3b", 0, 0, 0.5], ["S", "6c", 0, 0, 0.283]]}}, "measured": ["Measured at an unlisted temperature: a = 5.357 Å and c = 13.127 Å (Solid State Sciences 11, 513, 2009; COD 1528948). The relaxed volume is 0.4% smaller. In the measured cell, the relaxed fractional coordinates put every atom within 0.02 Å of its measured place."], "notes_on_the_results": {"notes": ["Relaxed Co₃Sn₂S₂: space group R-3m, 7 atoms in the primitive cell, 15.47 Å³ per atom, 7.33 g/cm³", "Neighbours: Co has 2 S at 2.16 Å (180° apart), 4 Sn (2 at 2.67 and 2 at 2.68 Å) and 4 Co at 2.68 Å. Sn1 has 6 Co at 2.67 Å and 6 S at 3.16 Å [2 more S at 3.69 Å]. Sn2 has 6 Co at 2.68 Å and 2 S at 2.86 Å. S has 3 Co at 2.16 Å and 4 Sn (1 at 2.86 and 3 at 3.16 Å). The shortest Sn–Sn distance is 3.78 Å.", "Formation energy: −0.403 eV per atom, from ferromagnetic hcp Co (space group P6_3/mmc), grey Sn (space group Fd-3m) and orthorhombic S₈ (space group Fddd).", "Magnetism: ferromagnetic, with a net moment of 1.00 μB per formula unit (μ₀M = 0.107 T). The moments within atomic spheres, whose radii are about 0.4 of each atom's shortest bond and so grow with it, are Co 0.35 μB. DFT often gives a metal weak moments that the real one lacks, so these may not be real.", "This is the lowest state found from eight collinear starts. On the structure relaxed from parallel spins, rougher runs with fewer k-points give the states these energies in meV per Co, by the share of Co–Co pairs that are opposed: parallel, 0; half at 4.63 Å (0.2 μB on Co), +11.0; half at 4.63 Å (0.2 μB on only 2/3 of the Co), +13.2; no moments, +14.6. With the full k-points, and relaxed only where that promised a gain, the best other state lies 10.7 meV per Co higher.", "Band gap (rev-vdW-DF2): none, so it is a metal. The density of states at the Fermi level, averaged over about 0.1 eV, is 0.34 per eV per atom. Its spin polarisation is 76%, in favour of the majority spin. It is a half-metal: the minority spin has a gap of 0.33 eV, with the Fermi level 0.27 eV above the gap's lower edge. But the average reaches an edge of that gap, so the polarisation isn't a half-metal's 100% in the other spin, and the crystal may only be near one."]}, "run_times": {"this_calculation": ["VASP, rev-vdW-DF2 single point, 12 runs: from 45 s (7 atoms, 6×6×6 k-mesh, light settings) to 6.0 min (14 atoms, 256 k-points, spin-polarised) on 16 vCPUs, summing to 39 min.", "The learned potential PET-OMat, finite-difference Hessian to precondition DFT's relaxation (7 atoms): 11 s on 4 vCPUs (AMD EPYC).", "VASP, rev-vdW-DF2 relaxation (7 atoms, 6×6×6 k-mesh, spin-polarised, 3 steps): 4.8 min on 16 vCPUs (AMD EPYC).", "VASP, rev-vdW-DF2 single point with band energies (7 atoms, 8×8×8 k-mesh, bands at 153 k-points, spin-polarised): 6.1 min on 16 vCPUs (Intel Xeon).", "Together these used 13 vCPU-hours."]}}